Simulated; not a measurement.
{"formula": "ZnCoMnF6", "space_group": "P-31c", "property": "refractive index and optical absorption", "method": {"name": "r²SCAN+U by independent particles, moved to HSE06's gap, without excitons, local fields, phonons or spin–orbit coupling", "program": "dft", "known_error": "We have no test on magnets, and in our tests on 54 other crystals with direct gaps over 1.2 eV, it missed the refractive index measured below the gap by 3% on average."}, "notes": ["In a magnet one shift for all transitions is crude, and those within an ion's own shell, which colour many such crystals, are missing.", "The onsets share the error of HSE06's gap. In our tests on 44 magnetic insulators of 3d metals, HSE06 missed the measured gap, mostly an edge of absorption, by 0.7 eV on average, and was usually too wide.", "The remaining notes are on the crystal's structure and ground state.", "In our tests on five chlorides and bromides, the gap in r²SCAN with a U was up to 1.5 eV too narrow. We have tested no fluoride, whose gap may be several eV too narrow.", "r²SCAN+U can choose the wrong magnetic order, or give one to a crystal that really has none."], "values": {"refractive_index_at_long_wavelengths": 1.53, "electronic_permittivity": 2.33, "refractive_index_at_589_nm": 1.54, "refractive_index_at_589_nm_by_polarisation": {"across c": 1.55, "along c": 1.52}, "birefringence_at_long_wavelengths": 0.025, "birefringence_at_589_nm": 0.026, "abbe_number": 66, "onset_of_direct_absorption_at_1_per_μm_eV": 5.57, "onset_above_band_gap_eV": 1.15, "onset_of_direct_absorption_at_10_per_μm_eV": 7.43, "direct_absorption_at_589_nm_per_μm": 0, "efficiency_of_an_ideal_solar_cell_0.5_μm_thick_by_direct_absorption_percent": 0.0}, "structure": {"cell": {"a": 5.233, "c": 9.107}, "sites": [["Zn", "2c", "1/3", "2/3", 0.25], ["Co", "2d", "2/3", "1/3", 0.25], ["Mn", "2b", 0, 0, 0], ["F", "12i", -0.0022, 0.338, 0.632]], "relaxed_in": "r²SCAN+U (U = 2.3 eV on Co and 1.7 eV on Mn)", "starting_structure": "a calculated one from the Alexandria database"}, "ground_state": {"method": "r²SCAN+U", "program": "dft", "energy_above_hull_meV_per_atom": 15, "magnetic_order": "ferrimagnetic"}, "notes_on_the_results": {"notes": ["Every transition is moved up by 1.16 eV, which makes the least direct gap 4.42 eV, as in HSE06. That is also its band gap.", "The transition across r²SCAN+U's least direct gap, at Γ, is forbidden or nearly so: its Kane energy 2|p|²/m is under 0.01 eV. The first transition at that point whose mean Kane energy is 1 eV or more lies 2.97 eV higher.", "Direct absorption that is under 1 per μm, but can still matter in a thick piece, begins at the least direct gap of 4.42 eV.", "Some polarisation reaches 1 per μm at 4.90 eV, and each has done so by 5.57 eV. But they don't all reach it at once until 5.73 eV. By axis, it is first reached at 5.57 eV across c and 4.90 eV along c.", "Up to 11 eV, the mean ε₂, smoothed by 0.1 eV, has peaks of 0.45 at 6.1 eV, 1.1 at 8.4 eV and 2.0 at 10.2 eV."]}, "run_times": {"this_property": ["HSE06 single point (18 atoms, 32 k-points, spin-polarised): 25 s on 16 vCPUs (AMD EPYC).", "r²SCAN+U single point with independent-particle optics (18 atoms, 196 k-points, 158 bands, k·p interpolation between the k-points, spin-polarised): 42 s on 16 vCPUs (AMD EPYC).", "r²SCAN+U single point with independent-particle optics (18 atoms, 196 k-points, 1 k-point for the optics, 48 empty bands, spin-polarised): 30 s on 16 vCPUs (AMD EPYC).", "Together these used 26 vCPU-minutes."]}}